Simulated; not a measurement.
{"fragment": "Ru(cymene)(chd)", "formula": "RuC16H22", "covered_by": "H*, 8 in the cell, or 5.0 a nm²", "abbreviations": {"cymene": "p-cymene, C10H14", "chd": "1,3-cyclohexadiene, C6H8"}, "face": "Ru(0001)", "about": "Part of a network of reactions for the thermal atomic layer deposition of Ru on itself. The slab was cut from the crystal at rev-vdW-DF2's lattice (a = 2.711, c = 4.276 Å), and is 6.4 Å thick, with its lowest 50% of atoms held. In rev-vdW-DF2's tests of this slab with Cl, CO and an adatom, a finer k-mesh than the energies' moved an energy of adsorption by up to 0.01 eV (0.5%), a wider cell (where the site was the same) by 0.01 eV (0.6%), and more held layers by 0.07 eV (3.3%), where the percentages are of those energies' mean size.", "method": "Plane-wave PAW DFT in our DFT code. rev-vdW-DF2 made the structures and vibrations, from starts that learned potentials proposed, and r²SCAN+rVV10, optB88-vdW and RPBE are single points on those structures. optB88-vdW is close kin to rev-vdW-DF2, so their agreement shows little. RPBE has no dispersion, so it binds large fragments too weakly, to the slab and to each other. A star marks what is adsorbed. Energies are electronic, with no zero-point energy unless they say so. PET-MAD ran with D3 dispersion. The slab is Ru100, with its lowest 50 atoms held, in a cell of 1.59 nm² by 27.5 Å, with a dipole correction. Its k-mesh is 2×2 shifted for structures and 3×3 shifted for energies, which are extrapolated from a Gaussian smearing of 0.2 eV. Each energy had a search for lower electronic states. rev-vdW-DF2's also tested for a magnet, and the other methods have spin only where it found one. In a bond or a structure the slab's atoms are marked (s) and the layer's (l), and z is from the slab's highest atom under the layer alone. Atoms count as bonded within 1.22 times the sum of their covalent radii plus 0.1 Å, and hollows of different stacking aren't told apart. Wavenumbers are with the slab held still, so by the reduced mass the stretch of a bond to one of its atoms is too low, by up to about half where that atom is much the lighter. The layer is held still too, so the stretch of a heavy atom's bond to one of its light atoms can be several times too low. The layer's copies are spectators, and whatever the equation names is added to them. Every structure has that same count, which stay whole on the slab but are arranged anew, and its energy is taken against the layer alone, as its own search arranged it, which needn't be the lowest way. What is added can squeeze the spectators into the rest of a small cell, which can cost more than on a wide face at this coverage. Only a metal atom that is added, bare or in a complex, may bond to spectators, and not if one of its ligands is their like. Any other bond to one counts as another species, and so as another step. Whether such a layer would form, or last at a process's temperature, isn't tested here.", "the_layer_alone_in_rev-vdW-DF2": {"copies_by_their_bonds": {"H to 3 Ru": 8}}, "known_errors": ["Against 9 binding energies of H, O and small molecules on Ru, Rh and Ir, derived from measurements, the mean absolute error was 0.33 eV (29% of the mean size) in rev-vdW-DF2, 0.49 (43%) in r²SCAN+rVV10, 0.33 (29%) in optB88-vdW and 0.29 (25%) in RPBE. In rev-vdW-DF2, all of them were too strong. RPBE's error is mostly that of NH₃ and two alkanes, which it binds too weakly or not at all. In rev-vdW-DF2, 7 differences between them of over 0.2 eV (0.61 on average) were 25% off, and 100% had the right sign. So rev-vdW-DF2 missed our pass mark (0.2 eV and 25%, with differences under 50% off and 85% right in sign). Trends between faces are barely tested. No measured case had a halogen, a precursor or a large ligand, or was on Mo or a compound.", "In all 26 whole reactions that were checked against tabulated enthalpies (of metal halides, carbonyls and RuO₄), all four methods put the way from the gaseous precursor to the film too far uphill, by a mean 1.6 to 1.9 eV a molecule (47% to 57% of the mean size). Their spread doesn't show this error, and how it's shared among the steps is unknown.", "That check is of clean faces. Among spectators only two values were checked, water's binding among O on Ru and CO's barrier to burning among O on Rh (with 0.44 of a layer, against the measured 0.5), and the mean absolute error was 0.18 eV (20% of the mean size) in rev-vdW-DF2, 0.33 (37%) in r²SCAN+rVV10, 0.18 (21%) in optB88-vdW and 0.27 (30%) in RPBE. These are too few for a pass.", "A lower arrangement may exist. A fragment that is no step's reactant has seldom had such a start.", "Of 161 random states and tops on covered faces, a search twice as long from another seed found one lower by over 0.1 eV for 29 (18%), by 1.12 eV at most, and only a higher one for 25. It found one for 1 of the 2 that had none.", "In 14 random cases with no spin in the narrower cells, VASP's r²SCAN+rVV10 gave the saddles' heights over their two ends within 0.008 eV of this program's on average (1.0% of their mean size), and 0.04 eV at worst."], "search": "The learned potential PET-MAD relaxed 56 starts, and then 32 changes to the lowest. The starts brought the free molecule down onto the layer or into a hole in it, or took its poses from the clean face, so a lower form may lie behind a barrier. Another learned potential relaxed the lowest again. DFT relaxed 5 of the proposed structures.", "reaction": "Ru(cymene)(chd)(g) → Ru(cymene)(chd)*", "its_energy_eV": {"covered": {"rev-vdW-DF2": -1.72, "r²SCAN+rVV10": -2.2, "optB88-vdW": -1.67, "RPBE": 1.18, "range": "3.38 eV, 200% of their mean size (0.53 eV without RPBE)", "signs": "differ, but only by RPBE's"}, "clean": {"rev-vdW-DF2": -1.84, "r²SCAN+rVV10": -2.34, "optB88-vdW": -1.76, "RPBE": 1.03}}, "rise_from_the_clean_face_eV": {"rev-vdW-DF2": 0.12, "r²SCAN+rVV10": 0.14, "optB88-vdW": 0.09, "RPBE": 0.14, "range": "0.05 eV, 41% of their mean size (0.05 eV without RPBE)", "signs": "agree"}, "in_rev-vdW-DF2": {"bonded": "C to 1 Ru (×3); H to 1 Ru", "bonded_on_the_clean_face": "C to 1 Ru (×3); H to 1 Ru", "bonds_to_the_slab_Å": {"C6–Ru(s)": [2.27], "C9–Ru(s)": [2.29], "H13–Ru(s)": [1.93], "C22–Ru(s)": [2.29]}, "own_bonds_Å": {"Ru1–C6": 2.3, "C2–C6": 1.52, "Ru1–C7": 2.3, "C6–C7": 1.46, "Ru1–C9": 2.33, "C7–C9": 1.46, "Ru1–C11": 2.13, "C9–C11": 1.47, "C11–C12": 1.51, "C12–H13": 1.15, "C12–C14": 1.53, "C12–C18": 1.53, "Ru1–C22": 2.3, "C11–C22": 1.47, "Ru1–C24": 2.31, "C6–C24": 1.46, "C22–C24": 1.47, "Ru1–C26": 2.13, "Ru1–C28": 2.13, "C26–C28": 1.43, "Ru1–C30": 2.15, "C28–C30": 1.43, "C30–C32": 1.52, "C32–C35": 1.54, "Ru1–C38": 2.14, "C26–C38": 1.44, "C35–C38": 1.52}, "bader_charge_e": -0.07, "bader_charges_e": {"Ru1": 0.64, "C2": 0.03, "C6": -0.15, "C7": -0.16, "C9": -0.17, "C11": -0.07, "C12": 0.06, "C14": 0.02, "C18": 0.03, "C22": -0.18, "C24": -0.16, "C26": -0.1, "C28": -0.1, "C30": -0.11, "C32": 0.05, "C35": 0.05, "C38": -0.1}, "work_function_eV": {"the_layer_alone": 5.3, "with_it": 3.94}, "wavenumbers_cm-1": "36 38 49 60 72 84 98 100 138 150 157 163 176 197 207 220 230 252 255 268 334 344 363 375 390 403 414 435 454 459 485 518 558 563 573 611 635 723 778 780 794 815 829 842 845 848 850 862 873 888 915 916 942 946 984 990 994 1005 1013 1020 1046 1051 1066 1095 1097 1122 1128 1149 1158 1206 1216 1219 1238 1259 1263 1296 1297 1308 1330 1337 1344 1362 1373 1381 1382 1389 1410 1416 1417 1426 1429 1437 1441 1452 1453 2356 2802 2901 2907 2913 2921 2946 2946 2964 2984 2984 3008 3011 3018 3021 3022 3027 3028 3070 3080 3082 3082", "to_the_nearest_spectators_Å": ["H8–H(l) 2.37", "H25–H(l) 2.48", "H20–H(l) 2.99"], "structure_Å": "Ru1 0.00 0.00 4.07; C2 2.39 -1.60 2.75; H3 3.33 -1.08 2.49; H4 2.38 -1.76 3.84; H5 2.42 -2.61 2.28; C6 1.19 -0.81 2.27; C7 -0.14 -1.41 2.25; H8 -0.22 -2.49 2.43; C9 -1.38 -0.63 2.30; H10 -2.28 -1.17 2.59; C11 -1.30 0.81 2.58; C12 -2.55 1.62 2.84; H13 -3.09 1.84 1.85; C14 -2.27 3.01 3.40; H15 -3.22 3.55 3.54; H16 -1.66 3.63 2.72; H17 -1.76 2.95 4.37; C18 -3.63 0.89 3.63; H19 -3.29 0.67 4.65; H20 -3.93 -0.06 3.15; H21 -4.53 1.52 3.69; C22 -0.02 1.46 2.29; H23 0.12 2.50 2.57; C24 1.20 0.65 2.20; H25 2.16 1.15 2.38; C26 -0.25 0.97 5.95; H27 -0.79 1.91 6.05; C28 -0.93 -0.29 5.97; H29 -2.01 -0.35 6.08; C30 -0.09 -1.42 5.69; H31 -0.60 -2.37 5.51; C32 1.28 -1.52 6.35; H33 1.15 -1.84 7.40; H34 1.86 -2.32 5.87; C35 2.03 -0.17 6.27; H36 2.95 -0.28 5.67; H37 2.35 0.16 7.27; C38 1.15 0.89 5.63; H39 1.66 1.84 5.41; Ru(s) 1.27 -0.73 0.01; Ru(s) -1.47 -0.74 0.01; Ru(s) -2.84 1.63 -0.06; Ru(s) -0.10 1.64 0.00; H(l) -1.52 -3.89 1.04; H(l) 2.63 3.19 1.04; H(l) -5.49 -1.52 1.06"}, "run_times": ["a search for a fragment's layers with the learned potential PET-MAD (138 atoms): 2,236 s on 16 vCPUs (AMD EPYC).", "anneals by molecular dynamics, and relaxations with a learned potential, and not DFT (108 atoms): 97 s on one shared H100.", "relaxations with a learned potential, and not DFT, 2 runs (108 to 147 atoms): 1 to 2 s each on one shared H100.", "rev-vdW-DF2 relaxation of a slab in our DFT code, 10 runs (108 to 147 atoms): 61 to 5,599 s each on 16 vCPUs (AMD EPYC, Intel Xeon).", "rev-vdW-DF2 single point on a slab in our DFT code, with a search for lower electronic states, 4 runs (108 to 147 atoms): 52 to 3,544 s each on 16 vCPUs (AMD EPYC, Intel Xeon).", "a search for a fragment's poses with the learned potential PET-MAD (139 atoms): 688 s on 16 vCPUs (AMD EPYC).", "a search for a fragment's poses among spectators with the learned potential PET-MAD (147 atoms): 627 s on 16 vCPUs (Intel Xeon).", "r²SCAN+rVV10 single point on a slab in our DFT code, with a search for lower electronic states, 2 runs (108 to 147 atoms): 416 to 511 s each on 16 vCPUs (AMD EPYC).", "optB88-vdW single point on a slab in our DFT code, with a search for lower electronic states, 2 runs (108 to 147 atoms): 87 to 155 s each on 16 vCPUs (AMD EPYC).", "RPBE single point on a slab in our DFT code, with a search for lower electronic states, 2 runs (108 to 147 atoms): 66 to 112 s each on 16 vCPUs (AMD EPYC).", "rev-vdW-DF2 force constants of an adsorbate by finite differences in our DFT code, 7 runs (147 atoms): 1,152 to 3,282 s each on 16 vCPUs (AMD EPYC, Intel Xeon)."]}